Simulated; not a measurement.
{"formula": "C17H18O3", "space_group": "P-1", "property": "electric field gradients and quadrupole couplings", "method": {"name": "r²SCAN+rVV10", "program": "dft", "known_error": "In our tests on 74 crystals, 83 quadrupole couplings of various elements lay typically 10% from the measured ones, and within 25% four times in five, though small ones can be far off."}, "notes": ["The gradients are for atoms at rest. Vzz is the tensor's principal value of largest size. A coupling is the size of eQVzz/h, for the isotope's tabulated quadrupole moment Q (Stone, IAEA, INDC(NDS)-0833, 2021). A site's number counts its element's sites in the structure's order.", "Our tests had no ²H. Where water or a CH₃, NH₃ or NH₄ group turns, a measured coupling is an average, and can be far smaller.", "The remaining notes are on the crystal's structure and ground state.", "In a crystal of molecules, the gap in r²SCAN+rVV10 was typically 35 to 45% narrower than by G₀W₀ in our tests."], "caution": "Some of these results are doubtful; see the notes after them.", "values": {"sites": {"C1": {"Vzz_1e21_V_per_m2": 3.26, "asymmetry": 0.12}, "C2": {"Vzz_1e21_V_per_m2": 3.07, "asymmetry": 0.07}, "C3": {"Vzz_1e21_V_per_m2": 1.08, "asymmetry": 0.69}, "C4": {"Vzz_1e21_V_per_m2": 0.81, "asymmetry": 0.7}, "C5": {"Vzz_1e21_V_per_m2": 2.97, "asymmetry": 0.56}, "C6": {"Vzz_1e21_V_per_m2": -0.87, "asymmetry": 0.71}, "C7": {"Vzz_1e21_V_per_m2": 1.04, "asymmetry": 0.97}, "C8": {"Vzz_1e21_V_per_m2": 4.15, "asymmetry": 0.29}, "C9": {"Vzz_1e21_V_per_m2": 2.43, "asymmetry": 0.46}, "C10": {"Vzz_1e21_V_per_m2": -3.48, "asymmetry": 0.99}, "C11": {"Vzz_1e21_V_per_m2": 3.34, "asymmetry": 0.11}, "C12": {"Vzz_1e21_V_per_m2": 4.65, "asymmetry": 0.16}, "C13": {"Vzz_1e21_V_per_m2": 1.74, "asymmetry": 0.64}, "C14": {"Vzz_1e21_V_per_m2": 2.61, "asymmetry": 0.48}, "C15": {"Vzz_1e21_V_per_m2": 3.27, "asymmetry": 0.1}, "C16": {"Vzz_1e21_V_per_m2": 2.96, "asymmetry": 0.14}, "C17": {"Vzz_1e21_V_per_m2": 5.08, "asymmetry": 0.14}, "H1": {"Vzz_1e21_V_per_m2": 2.68, "asymmetry": 0.03, "isotope": "2H", "quadrupole_coupling_size_MHz": 0.185, "highest_NQR_line_MHz": 0.14}, "H2": {"Vzz_1e21_V_per_m2": 2.81, "asymmetry": 0.07, "isotope": "2H", "quadrupole_coupling_size_MHz": 0.194, "highest_NQR_line_MHz": 0.149}, "H3": {"Vzz_1e21_V_per_m2": 2.6, "asymmetry": 0.03, "isotope": "2H", "quadrupole_coupling_size_MHz": 0.18, "highest_NQR_line_MHz": 0.136}, "H4": {"Vzz_1e21_V_per_m2": 2.84, "asymmetry": 0.06, "isotope": "2H", "quadrupole_coupling_size_MHz": 0.197, "highest_NQR_line_MHz": 0.151}, "H5": {"Vzz_1e21_V_per_m2": 2.88, "asymmetry": 0.08, "isotope": "2H", "quadrupole_coupling_size_MHz": 0.199, "highest_NQR_line_MHz": 0.153}, "H6": {"Vzz_1e21_V_per_m2": 2.73, "asymmetry": 0.05, "isotope": "2H", "quadrupole_coupling_size_MHz": 0.189, "highest_NQR_line_MHz": 0.144}, "H7": {"Vzz_1e21_V_per_m2": 2.73, "asymmetry": 0.02, "isotope": "2H", "quadrupole_coupling_size_MHz": 0.189, "highest_NQR_line_MHz": 0.142}, "H8": {"Vzz_1e21_V_per_m2": 2.74, "asymmetry": 0.05, "isotope": "2H", "quadrupole_coupling_size_MHz": 0.189, "highest_NQR_line_MHz": 0.144}, "H9": {"Vzz_1e21_V_per_m2": 2.73, "asymmetry": 0.04, "isotope": "2H", "quadrupole_coupling_size_MHz": 0.189, "highest_NQR_line_MHz": 0.143}, "H10": {"Vzz_1e21_V_per_m2": 2.82, "asymmetry": 0.06, "isotope": "2H", "quadrupole_coupling_size_MHz": 0.195, "highest_NQR_line_MHz": 0.149}, "H11": {"Vzz_1e21_V_per_m2": 2.67, "asymmetry": 0.1, "isotope": "2H", "quadrupole_coupling_size_MHz": 0.185, "highest_NQR_line_MHz": 0.143}, "H12": {"Vzz_1e21_V_per_m2": 2.89, "asymmetry": 0.07, "isotope": "2H", "quadrupole_coupling_size_MHz": 0.2, "highest_NQR_line_MHz": 0.153}, "H13": {"Vzz_1e21_V_per_m2": 2.98, "asymmetry": 0.05, "isotope": "2H", "quadrupole_coupling_size_MHz": 0.206, "highest_NQR_line_MHz": 0.157}, "H14": {"Vzz_1e21_V_per_m2": 2.89, "asymmetry": 0.08, "isotope": "2H", "quadrupole_coupling_size_MHz": 0.2, "highest_NQR_line_MHz": 0.154}, "H15": {"Vzz_1e21_V_per_m2": 2.81, "asymmetry": 0.06, "isotope": "2H", "quadrupole_coupling_size_MHz": 0.194, "highest_NQR_line_MHz": 0.149}, "H16": {"Vzz_1e21_V_per_m2": 2.74, "asymmetry": 0.1, "isotope": "2H", "quadrupole_coupling_size_MHz": 0.189, "highest_NQR_line_MHz": 0.147}, "H17": {"Vzz_1e21_V_per_m2": 2.74, "asymmetry": 0.09, "isotope": "2H", "quadrupole_coupling_size_MHz": 0.189, "highest_NQR_line_MHz": 0.146}, "H18": {"Vzz_1e21_V_per_m2": 2.9, "asymmetry": 0.06, "isotope": "2H", "quadrupole_coupling_size_MHz": 0.2, "highest_NQR_line_MHz": 0.153}, "O1": {"Vzz_1e21_V_per_m2": -14.6, "asymmetry": 0.02, "Vzz_axis": "at 90° to its shortest bond (to C)", "isotope": "17O", "quadrupole_coupling_size_MHz": 9.03, "highest_NQR_line_MHz": 2.71}, "O2": {"Vzz_1e21_V_per_m2": -17.4, "asymmetry": 0.23, "Vzz_axis": "at 89° to its shortest bond (to C)", "isotope": "17O", "quadrupole_coupling_size_MHz": 10.8, "highest_NQR_line_MHz": 3.2}, "O3": {"Vzz_1e21_V_per_m2": 15.4, "asymmetry": 0.33, "Vzz_axis": "at 34° to its shortest bond (to C)", "isotope": "17O", "quadrupole_coupling_size_MHz": 9.52, "highest_NQR_line_MHz": 2.8}}}, "structure": {"cell": {"a": 6.013, "b": 10.102, "c": 11.415, "alpha": 80.4, "beta": 88.75, "gamma": 80.74}, "sites": [["C", "2i", -0.0007, 0.3099, 0.2295], ["C", "2i", 0.0391, 0.322, 0.1083], ["C", "2i", 0.03, 0.2309, 0.8199], ["C", "2i", 0.0963, 0.7289, 0.5197], ["C", "2i", 0.1121, 0.872, 0.1266], ["C", "2i", 0.0763, 0.232, 0.686], ["C", "2i", 0.1405, 0.7301, 0.3877], ["C", "2i", 0.1076, 0.3314, 0.4345], ["C", "2i", 0.1461, 0.3507, 0.3055], ["C", "2i", 0.1944, 0.0909, 0.6709], ["C", "2i", 0.2261, 0.3755, 0.0596], ["C", "2i", 0.2274, 0.3374, 0.6396], ["C", "2i", 0.2495, 0.3655, 0.5112], ["C", "2i", 0.3229, 0.8398, 0.0911], ["C", "2i", 0.3337, 0.4048, 0.2548], ["C", "2i", 0.3733, 0.4166, 0.1337], ["C", "2i", 0.456, 0.0548, 0.3198], ["H", "2i", 0.0521, 0.6666, 0.1705], ["H", "2i", 0.0357, 0.9785, 0.1172], ["H", "2i", 0.0798, 0.832, 0.5405], ["H", "2i", 0.0766, 0.7109, 0.9481], ["H", "2i", 0.1453, 0.7344, 0.7349], ["H", "2i", 0.2208, 0.6296, 0.3719], ["H", "2i", 0.193, 0.2126, 0.8654], ["H", "2i", 0.2427, 0.6714, 0.571], ["H", "2i", 0.2571, 0.8001, 0.3555], ["H", "2i", 0.2547, 0.386, 0.9646], ["H", "2i", 0.2799, 0.042, 0.3205], ["H", "2i", 0.4055, 0.7348, 0.1016], ["H", "2i", 0.4211, 0.9173, 0.0529], ["H", "2i", 0.3902, 0.4168, 0.48], ["H", "2i", 0.4517, 0.4396, 0.3083], ["H", "2i", 0.4997, 0.0923, 0.3992], ["H", "2i", 0.5066, 0.8752, 0.759], ["H", "2i", 0.5214, 0.4575, 0.0982], ["O", "2i", 0.0984, -0.001, 0.6545], ["O", "2i", 0.3255, 0.3929, 0.7058], ["O", "2i", 0.4173, 0.0785, 0.6832]], "relaxed_in": "r²SCAN+rVV10", "starting_structure": "a measured one from the Crystallography Open Database"}, "ground_state": {"method": "r²SCAN+rVV10", "program": "dft", "energy_above_hull_meV_per_atom": 187, "magnetic_order": "none"}, "notes_on_the_results": {"notes": ["By Löwdin's projections, O1's p orbital along the axis of Vzz holds 1.81 electrons, and the two across it 1.48 each on average; O2's p orbital along the axis of Vzz holds 1.85 electrons, and the two across it 1.44 each on average; O3's p orbital along the axis of Vzz holds 1.27 electrons, and the two across it 1.70 each on average. These counts move charge from anions to cations, so they compare only between sites with like neighbours, and to about 0.03 electron. In our tests such counts followed large changes of a gradient, but not always those of about 10%.", "Where the asymmetry is near 1, Vzz's sign and axis say little.", "The remaining notes are on the crystal's structure and ground state.", "The crystal's relaxation moved far from the starting structure.", "Its volume ends 8% smaller than in the measured structure from which it began. The calculation leaves out thermal and zero-point expansion."]}, "run_times": {"this_property": ["r²SCAN+rVV10 single point with electric field gradients (76 atoms, 72 k-points): 45 s on 16 vCPUs (Intel Xeon).", "r²SCAN+rVV10 single point (76 atoms, 72 k-points): 88 s on 16 vCPUs (Intel Xeon).", "Together these used 35 vCPU-minutes."]}}